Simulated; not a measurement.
{"formula": "Ni14RhGa", "space_group": "Amm2", "property": "magnetic ground state among collinear orders", "method": {"name": "r²SCAN", "program": "dft", "known_error": "On metals of V to Ni other than oxides and halides in our tests, it told rightly whether a magnet has a net moment or is an antiferromagnet in 82 of 96, made strong magnets' net moments 14% too large on average, and gave moments to 13 of 22 that have no magnetic order. Its competing phases and elements may have used any of our builds. Put on one zero, their energies agreed within 0.13 meV per atom in nine of ten, but about one magnetic run in fifty ended in another state."}, "notes": ["The moments are spins alone, and a site's is that within a sphere whose radius is about 0.4 of its atom's shortest bond.", "A label such as Ni1 counts that element's sites, in the structure's order.", "Moments that are too large can reverse the polarisation's sign, as they do in iron.", "In our tests r²SCAN made most magnetic metals' net moments too large, a few by over half. A weak moment can be several times too large, and even a large one may not be real."], "caution": "Some of these results are doubtful; see the notes after them.", "values": {"magnetic_order": "ferromagnetic", "kind_of_order_is_decided_in_this_method": true, "net_moment_μB_per_formula_unit": 10.04, "magnetisation_T": 0.67, "site_moments_μB": {"Ni1": 0.75, "Ni2": 0.8, "Ni3": 0.81, "Ni4": 0.74, "Ni5": 0.82, "Ni6": 0.61, "Ni7": 0.75, "Rh": 0.49}, "spin_polarisation_at_fermi_level_percent": -67, "list_of_orders": [{"order": "parallel spins", "energy_meV_per_magnetic_atom": 0}, {"order": "no moments", "energy_meV_per_magnetic_atom": 89}]}, "structure": {"cell": {"a": 8.142, "b": 4.966, "c": 8.665}, "sites": [["Ni", "2a", 0, 0, 0.0001], ["Ni", "2a", 0, 0, 0.5], ["Ni", "4c", 0.2453, 0, 0.1645], ["Ni", "4c", 0.2478, 0, 0.6657], ["Ni", "4d", 0, 0.2503, 0.749], ["Ni", "4e", 0.5, 0.2486, 0.0807], ["Ni", "8f", 0.2443, 0.2488, 0.9169], ["Rh", "2b", 0.5, 0, 0.3297], ["Ga", "2b", 0.5, 0, 0.831]], "relaxed_in": "r²SCAN", "starting_structure": "a calculated one from the Alexandria database"}, "ground_state": {"method": "r²SCAN", "program": "dft", "energy_above_hull_meV_per_atom": 53}, "notes_on_the_results": {"notes": ["By their coarse meshes of k-points, the list's energies can be several meV off.", "The polarisation is averaged over about 0.1 eV, and is negative since it favours the minority spin.", "This is the lowest state found from 13 collinear starts. The list's distances and energies, per Ni or Rh atom, are from rougher runs with fewer k-points, on the structure relaxed from parallel spins. With the two compared states relaxed and with the full k-points, the best other state lies 87 meV per Ni or Rh atom higher."]}}